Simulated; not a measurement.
{"formula": "PaNp2S6", "space_group": "Immm", "property": "band gap", "method": {"name": "HSE06, without phonons or spin–orbit coupling", "program": "The DFT code, with its own PAW data", "known_error": "We have no test on such magnets, and in our tests on four magnetic dioxides of actinides HSE06 missed the measured gap by 0.3 eV on average."}, "notes": ["HSE06 with spin–orbit coupling isn't set up here for magnets.", "Spin–orbit coupling, which is left out, splits a partly filled f shell, and may change this gap markedly.", "The remaining notes are on the crystal's structure and ground state.", "Few compounds of Pa have been made, so a missing competing phase is likelier than usual.", "A partly filled 5f shell has several states in r²SCAN, and a calculation can end in one that is up to 0.1 eV per atom above the lowest, with another gap and another ranking of the magnetic orders.", "The ground state's moments on neptunium are the spins alone, without the orbital moments that spin–orbit coupling brings. The real moments on neptunium, and their order, may be quite different, or they may vanish.", "r²SCAN puts the filled 5f levels of protactinium and neptunium too high and the empty ones too low, which can close a gap, and then makes its magnetic order unreliable.", "r²SCAN can give a metal moments that are too large, or that the real one lacks, and can choose the wrong order."], "caution": "The crystal's structure or ground state is in some doubt; see the notes after the results.", "structure": {"cell": {"a": 4.68, "b": 6.527, "c": 13.629}, "sites": [["Pa", "2a", 0, 0, 0], ["Np", "4i", 0, 0, 0.3325], ["S", "4h", 0, 0.2608, 0.5], ["S", "8l", 0, 0.2496, 0.1627]], "relaxed_in": "r²SCAN", "starting_structure": "a calculated one from the Alexandria database"}, "values": {"band_gap_eV": 0.94, "gap_type": null, "least_direct_gap_eV": null, "band_gap_with_spin_orbit_eV": null}, "ground_state": {"method": "r²SCAN", "program": "dft", "energy_above_hull_meV_per_atom": 0, "band_gap_eV": 0.0, "band_gap_with_spin_orbit_eV": 0.0, "magnetic_order": "ferromagnetic", "kind_of_order_is_decided_in_this_method": false}, "notes_on_the_results": {"notes": ["By itself the majority spin has a gap of 0.94 eV, and the minority spin one of 2.44.", "The band edges were sought over the whole zone, but the least direct gap wasn't.", "HSE06's state is the lowest that the DFT code found in a search among other orbitals, spin states and valences, in the ground state's cell and magnetic order.", "It lies 15 meV per atom below the state that HSE06 reaches without a search, which has no gap.", "Atoms of Np whose moments are alike in size in r²SCAN, at about 3.34 μB, have from 3.13 to 3.78 μB in it.", "Its electrons have less symmetry than the structure, which wasn't relaxed in that state.", "A distortion would probably widen the gap.", "The search can miss a lower state, and doesn't try orders of the charges or orbitals that need a larger cell.", "The gap is from a k-mesh of 72 points, and changes by under 1% on one of 192.", "The structure was relaxed as a metal's, since r²SCAN leaves it no gap.", "The remaining notes are on the crystal's structure and ground state.", "The magnetic order is undecided, since an order that lay near or below parallel spins in rougher runs has no final run on this structure.", "A distortion to a lower symmetry strains the crystal by up to 1.4% and shifts atoms by up to 0.02 Å, which is averaged out in the structure that is given."]}, "run_times": {"this_property": ["HSE06 single point (9 atoms, 72 k-points, spin-polarised): 41 s on 16 vCPUs (Intel Xeon).", "HSE06 search for a lower state of the electrons (9 atoms, 72 k-points, spin-polarised): 10 min on 16 vCPUs (Intel Xeon).", "HSE06 single point with a search for the band edges (9 atoms, 72 k-points, spin-polarised): 38 s on 16 vCPUs (Intel Xeon).", "HSE06 single point with a search for the band edges, on a denser k-mesh (9 atoms, 192 k-points, spin-polarised): 68 s on 16 vCPUs (Intel Xeon).", "Together these used 3.4 vCPU-hours."]}}